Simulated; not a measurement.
{"formula": "TbRuGa3", "space_group": "Pm-3m", "property": "Bader charges", "method": {"name": "r²SCAN, with Bader's analysis of the density", "program": "our DFT code", "known_error": "In our tests on ten compounds of lanthanides with 4f in the core, our DFT code's charge on the lanthanide was 0.03 to 0.08 e higher than VASP's, and no other element's differed by more."}, "notes": ["Sites are numbered by element in the order of the structure's list, and are given only where an element's atoms differ by 0.05 e or more.", "A Bader charge is not an oxidation state: in a salt it's usually smaller, and in an alloy it also counts how the atoms share the space.", "Our own script averages the atoms' charges, and gives any maximum of the density on a bond between two like atoms of a non-metal or metalloid to those atoms.", "Electrons between the atoms, as in an electride, count as an atom's unless the density has a maximum there.", "The remaining notes are on the crystal's structure and ground state.", "Tb is calculated as trivalent, with its 4f electrons held in the core, so their moment and levels are left out. Its PAW file is pslibrary's, regenerated with an added f projector that was set by agreement with VASP."], "values": {"mean_charges_e": {"Tb": 1.48, "Ru": -0.97, "Ga": -0.17}, "charges_of_unlike_sites_e": {"Ga1": -0.62, "Ga2": -0.11}, "mean_basin_volumes_Å3": {"Tb": 16.2, "Ru": 19.7, "Ga": 17.0}}, "structure": {"cell": {"a": 6.39}, "sites": [["Tb", "3c", 0, 0.5, 0.5], ["Ru", "3d", 0.5, 0, 0], ["Ga", "1b", 0.5, 0.5, 0.5], ["Ga", "8g", 0.2093, 0.2093, 0.2093]], "relaxed_in": "r²SCAN", "starting_structure": "a calculated one from the Materials Project"}, "ground_state": {"method": "r²SCAN", "program": "our DFT code", "energy_above_hull_meV_per_atom": 10, "magnetic_order_without_4f_moments": "none"}, "run_times": {"this_property": ["Our DFT code, r²SCAN single point with Bader charges (15 atoms, 500 k-points): 35 s on 4 vCPUs (AMD EPYC)."]}}